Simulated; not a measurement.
{"formula": "Pb2TiO4", "space_group": "Pnma", "property": "vacancy", "of": {"defect": "Ti vacancy", "charge": 0}, "method": {"name": "r²SCAN supercell, relaxed in a fixed cell", "program": "dft", "known_error": "In 25 pure metals the vacancy's energy was 0.3 eV from the measured one on average and up to 1.1 eV off, and five vacancies other than O's in compounds with a gap were 0.2 to 1.1 eV too low; no alloy or metallic compound was checked, and of magnetic compounds only two oxides, whose O vacancies were 0.3 and 0.9 eV too high."}, "notes": ["Only the neutral defect was calculated, though in a crystal with a gap a charged one may cost less.", "The values leave out spin–orbit coupling.", "The remaining notes are on the crystal's structure and ground state.", "The gap in r²SCAN is typically 20 to 30% too narrow, by our tests.", "With spin–orbit coupling a gap in r²SCAN is usually too narrow, so it needn't be nearer the real one than the gap without."], "caution": "Some of these results are doubtful; see the notes after them.", "structure": {"cell": {"a": 11.866, "b": 7.437, "c": 5.643}, "sites": [["Pb", "4a", 0, 0, 0], ["Pb", "4c", 0.2194, 0.25, 0.4924], ["Ti", "4c", 0.4015, 0.25, 0.9314], ["O", "4c", 0.0416, 0.25, 0.708], ["O", "4c", 0.4111, 0.25, 0.2548], ["O", "8d", 0.1672, 0.5589, 0.2909]], "relaxed_in": "r²SCAN", "starting_structure": "a calculated one from the Alexandria database"}, "values": {"formation_energy_with_its_atom_put_in_its_element_eV": null, "element_as": null, "change_of_net_moment_muB": null}, "ground_state": {"method": "r²SCAN", "program": "dft", "energy_above_hull_meV_per_atom": 104, "magnetic_order": "none"}, "notes_on_the_results": {"notes": ["Those differ slightly, which adds to the error of any difference between the runs, and can by itself fail a check.", "Its energy isn't settled. Of the 86 atoms over 5.1 Å away, it moves 40 by more than the 0.5 Å that is allowed. The largest such move is O's 0.96 Å, so the supercell may be too small for it, or the crystal unstable. The crystal itself has a lower form, into which the defect lets it relax. With the atom put back, the supercell of 112 atoms relaxes to 23 meV per atom under the crystal, or 2.56 eV in all. There O has moved furthest, by 0.79 Å, and to within 0.1 Å the space group is Pca2_1. In a supercell of 112 atoms that repeats every 13.5 Å, the calculation gave 11.78 eV for the vacancy, against ω-Ti (space group P6/mmm, lower in r²SCAN than its usual form). The vacancy is set against the supercell relaxed without it, which lies 2.56 eV under the undistorted crystal. A lone vacancy's energy in this crystal may be very different, so nothing here counts as a value. A learned potential (PET-OMat) finds the crystal itself ready to distort, as DFT does, so DFT started from the undistorted crystal. There was no general search for other minima, and one may be lower. Nine further starting structures for DFT had a new bond or two between the vacancy's anions, or one anion moved into the empty site. One of the first kind gave the lowest form. Its lead over the other forms may include the crystal's own gain.", "The remaining notes are on the crystal's structure and ground state.", "Another structure of this formula, one built by analogy in space group P4_2/mbc, lies 84 meV per atom below the crystal."]}, "run_times": {"this_property": ["The learned potential PET-OMat, relaxations of a supercell with a vacancy (111 atoms, 1 defect position): 3.1 min on 16 vCPUs (Intel Xeon).", "r²SCAN relaxation in a fixed cell, 13 runs (4 k-points): from 52 s (112 atoms, 8 steps) to 12 min (111 atoms, 46 steps) on 16 vCPUs, summing to 57 min.", "r²SCAN single point, 26 runs: from 51 s (112 atoms, 2×2×2 k-mesh) to 3.3 min (111 atoms, 4 k-points, spin-polarised) on 16 vCPUs, summing to 39 min.", "r²SCAN single point, 2 runs (28 atoms): 15 s (16 k-points) and 37 s (32 k-points) on 4 vCPUs (Intel Xeon).", "r²SCAN single point, 2 runs (111 atoms, 4 k-points, spin-polarised): 6.2 to 7.2 min each on 16 vCPUs (Intel Xeon).", "Together these used 30 vCPU-hours.", "Its runs, timed or not, include those on the perfect crystal, but not any shared ones behind its element's energy."]}}